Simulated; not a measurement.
{"formula": "Cu5ZnAl4", "space_group": "P4/mmm", "property": "plasma frequency and Fermi velocity", "method": {"name": "r²SCAN", "program": "The DFT code and BoltzTraP2 26.3.1", "known_error": "In our tests on 28 metals, its plasma frequencies missed the measured ones by 13% in the median and were mostly too high, most of all in the magnets Fe and FeSn, at 1.7 and 2.6 times the measured."}, "notes": ["BoltzTraP2 interpolated the bands from 429 irreducible k-points. The sums over the Fermi surface are at 300 K, without spin–orbit coupling. The plasma frequency is Drude's, unscreened. All electrons are taken to have one mean free path λ, which isn't calculated. Correlations that make electrons heavier are left out."], "values": {"plasma_frequency_eV": 6.22, "rms_fermi_velocity_1e5_m_per_s": 9.12, "resistivity_times_mean_free_path_1e-16_ohm_m2": 13.3, "lowest_plasma_frequency_eV": 6.19, "highest_plasma_frequency_eV": 6.24, "resistivity_times_mean_free_path_along_best_axis_1e-16_ohm_m2": 12.9, "resistivity_times_mean_free_path_along_worst_axis_1e-16_ohm_m2": 14.0}, "structure": {"cell": {"a": 2.959, "c": 14.602}, "sites": [["Cu", "1a", 0, 0, 0], ["Cu", "2g", 0, 0, 0.2013], ["Cu", "2g", 0, 0, 0.4008], ["Zn", "1d", 0.5, 0.5, 0.5], ["Al", "2h", 0.5, 0.5, 0.1009], ["Al", "2h", 0.5, 0.5, 0.3032]], "relaxed_in": "r²SCAN", "starting_structure": "a calculated one from the Alexandria database"}, "ground_state": {"method": "r²SCAN", "program": "dft", "energy_above_hull_meV_per_atom": 42, "magnetic_order": "none"}, "notes_on_the_results": {"notes": ["The plasma frequency is 6.24 eV in the ab plane and 6.19 along c, with a root mean square of 6.22. On their own k-mesh, these sums have 0.23 states per eV and atom at the Fermi level.", "The resistivity times λ is 12.9 × 10⁻¹⁶ Ω m² in the ab plane and 14.0 along c, with a harmonic mean of 13.3."]}, "run_times": {"this_property": ["r²SCAN single point with band energies (10 atoms, 507 k-points, bands at 77 k-points): 17 s on 4 vCPUs (AMD EPYC).", "r²SCAN single point with band energies, 4 runs (10 atoms, 507 k-points): from 10 s (bands at 162 k-points) to 14 s (bands at 320 k-points) on 16 vCPUs (AMD EPYC), summing to 51 s.", "BoltzTraP2, band interpolation and Boltzmann transport, 3 runs (10 atoms): from 12 s (8 bands, 77 irreducible k-points) to 19 s (9 bands, 429 irreducible k-points) on 4 vCPUs (AMD EPYC), summing to 46 s.", "Together these used 18 vCPU-minutes."]}}